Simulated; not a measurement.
{"fragment": "SiI2", "formula": "SiI2", "covered_by": "Si*, 24 in the cell, or 17.6 a nm²", "face": "C54-TiSi₂(111)", "about": "Part of a network of reactions for the thermal atomic layer deposition of TiSi2 on itself. The slab was cut from the crystal at rev-vdW-DF2's lattice (a = 4.805, b = 8.267, c = 8.541 Å), and is 6.9 Å thick, with its lowest 42% of atoms held and Si outermost. In rev-vdW-DF2 it had the lowest surface energy of 26 endings of 9 low-index faces that aren't polar, each in its smallest cell, at chemical potentials midway between those of the film's equilibria with its two neighbouring solids. In rev-vdW-DF2's tests of this slab with Cl, CO and an adatom, a finer k-mesh than the energies' moved an energy of adsorption by up to 0.01 eV (1.1%), a wider cell (where the site was the same) by 0.006 eV (0.5%), and more held layers by 0.04 eV (3.5%), where the percentages are of those energies' mean size. The film is taken to be this form of the crystal, though it may grow in another, or be amorphous.", "method": "Plane-wave PAW DFT in our DFT code. rev-vdW-DF2 made the structures and vibrations, from starts that learned potentials proposed, and r²SCAN+rVV10, optB88-vdW and RPBE are single points on those structures. optB88-vdW is close kin to rev-vdW-DF2, so their agreement shows little. RPBE has no dispersion, so it binds large fragments too weakly, to the slab and to each other. A star marks what is adsorbed. Energies are electronic, with no zero-point energy unless they say so. PET-MAD ran with D3 dispersion. The slab is Ti24Si48, with its lowest 30 atoms held, in a cell of 1.36 nm² by 25 Å, with a dipole correction. Its k-mesh is 2×2 shifted for structures and 3×3 for energies, which are extrapolated from a Gaussian smearing of 0.2 eV. Each energy had a search for lower electronic states. rev-vdW-DF2's also tested for a magnet, and the other methods have spin only where it found one. In a bond or a structure the slab's atoms are marked (s) and the layer's (l), and z is from the slab's highest atom under the layer alone. Atoms count as bonded within 1.22 times the sum of their covalent radii plus 0.1 Å, and hollows of different stacking aren't told apart. Wavenumbers are with the slab held still, so by the reduced mass the stretch of a bond to one of its atoms is too low, by up to about half where that atom is much the lighter. The layer is held still too, so the stretch of a heavy atom's bond to one of its light atoms can be several times too low. The layer serves as the surface. Its atoms stay near their places in the lowest arrangement found in which all touch the slab, and none of the slab's moves by over about 1.8 Å. Each energy is taken against that layer alone. Whatever the equation names is added to the whole layer. Whether such a layer would form, or last at a process's temperature, isn't tested here.", "the_layer_alone_in_rev-vdW-DF2": {"copies_by_their_bonds": {"Si to 1 Si": 9, "Si to 2 Si and 1 Ti": 6, "Si to 4 Si and 2 Ti": 3, "Si to 3 Si and 2 Ti": 2, "Si to 2 Si": 1, "Si to 2 Si and 2 Ti": 1, "Si to 3 Si and 1 Ti": 1, "Si to 1 Si and 1 Ti": 1}, "contacts_of_bonding_length_between_copies": {"Si–Si": 41}, "it_rebuilds_the_face": "It moves atoms of the slab by up to about 1.1 Å."}, "known_errors": ["Against 9 binding energies of H, O and small molecules on Ru, Rh and Ir, derived from measurements, the mean absolute error was 0.33 eV (29% of the mean size) in rev-vdW-DF2, 0.49 (43%) in r²SCAN+rVV10, 0.33 (29%) in optB88-vdW and 0.29 (25%) in RPBE. In rev-vdW-DF2, all of them were too strong. RPBE's error is mostly that of NH₃ and two alkanes, which it binds too weakly or not at all. In rev-vdW-DF2, 7 differences between them of over 0.2 eV (0.61 on average) were 25% off, and 100% had the right sign. So rev-vdW-DF2 missed our pass mark (0.2 eV and 25%, with differences under 50% off and 85% right in sign). Trends between faces are barely tested. No measured case had a halogen, a precursor or a large ligand, or was on Mo or a compound.", "That check is of clean faces. Among spectators only two values were checked, water's binding among O on Ru and CO's barrier to burning among O on Rh (with 0.44 of a layer, against the measured 0.5), and the mean absolute error was 0.18 eV (20% of the mean size) in rev-vdW-DF2, 0.33 (37%) in r²SCAN+rVV10, 0.18 (21%) in optB88-vdW and 0.27 (30%) in RPBE. These are too few for a pass.", "A lower arrangement may exist. A fragment that is no step's reactant has seldom had such a start.", "Of 161 random states and tops on covered faces, a search twice as long from another seed found one lower by over 0.1 eV for 29 (18%), by 1.12 eV at most, and only a higher one for 25. It found one for 1 of the 2 that had none.", "In 14 random cases with no spin in the narrower cells, VASP's r²SCAN+rVV10 gave the saddles' heights over their two ends within 0.008 eV of this program's on average (1.0% of their mean size), and 0.04 eV at worst."], "search": "The learned potential PET-MAD relaxed 112 starts, and then 64 changes to the lowest. Another learned potential relaxed the lowest again, with more starts. DFT relaxed 4 of the proposed structures.", "reaction": "SiI2(g) → SiI2*", "its_energy_eV": {"covered": {"r²SCAN+rVV10": -3.32, "optB88-vdW": -3.33, "RPBE": -2.28, "signs": "agree"}}, "in_rev-vdW-DF2": {"bonded": "Si to 2 Si", "bonds_to_the_slab_Å": {"Si2–Si(l)": [2.39, 2.39]}, "own_bonds_Å": {"I1–Si2": 2.5, "Si2–I3": 2.5}, "bader_charge_e": -0.2, "bader_charges_e": {"I1": -0.45, "Si2": 0.71, "I3": -0.46}, "work_function_eV": {"the_layer_alone": 4.53, "with_it": 4.82}, "wavenumbers_cm-1": "20 28 31 50 63 107 313 344 351", "structure_Å": "I1 0.00 0.00 5.02; Si2 0.36 2.06 3.64; I3 0.46 4.05 5.15; Si(l) 2.34 1.86 2.32; Si(l) -1.48 2.21 2.12"}, "notes": ["So that value says nothing of the layer's effect, and isn't given."], "doubts": ["Some of these results are doubtful; see the notes after them."], "notes_on_the_results": {"doubts": ["SiI2* moves distant atoms of the slab or the layer by up to 1.53 Å, so its energy may include a change of the face itself."]}, "run_times": ["a search for a fragment's layers with the learned potential PET-MAD (102 atoms): 2,171 s on 16 vCPUs (AMD EPYC).", "anneals by molecular dynamics, and relaxations with a learned potential, and not DFT (96 atoms): 147 s on one shared H100.", "relaxations with a learned potential, and not DFT, 2 runs (96 to 99 atoms): 1 to 25 s each on one shared H100.", "rev-vdW-DF2 relaxation of a slab in our DFT code, 9 runs (96 to 99 atoms): 82 to 297 s each on 16 vCPUs (AMD EPYC, Intel Xeon).", "rev-vdW-DF2 single point on a slab in our DFT code, with a search for lower electronic states, 4 runs (96 to 99 atoms): 23 to 548 s each on 16 vCPUs (AMD EPYC, Intel Xeon).", "a search for a fragment's poses with the learned potential PET-MAD (99 atoms): 753 s on 16 vCPUs (Intel Xeon).", "r²SCAN+rVV10 single point on a slab in our DFT code, with a search for lower electronic states, 2 runs (96 to 99 atoms): 120 to 225 s each on 16 vCPUs (AMD EPYC, Intel Xeon).", "optB88-vdW single point on a slab in our DFT code, with a search for lower electronic states, 2 runs (96 to 99 atoms): 63 to 104 s each on 16 vCPUs (AMD EPYC, Intel Xeon).", "RPBE single point on a slab in our DFT code, with a search for lower electronic states, 2 runs (96 to 99 atoms): 35 to 51 s each on 16 vCPUs (AMD EPYC).", "rev-vdW-DF2 force constants of an adsorbate by finite differences in our DFT code (99 atoms): 248 s on 16 vCPUs (AMD EPYC)."]}